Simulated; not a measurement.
{"formula": "Ba3BiRu2O9", "space_group": "P-3m1", "property": "plasma frequency and Fermi velocity", "method": {"name": "r²SCAN", "program": "The DFT code and BoltzTraP2 26.3.1", "known_error": "In our tests on 28 metals, its plasma frequencies missed the measured ones by 13% in the median and were mostly too high, most of all in the magnets Fe and FeSn, at 1.7 and 2.6 times the measured."}, "notes": ["BoltzTraP2 interpolated the bands from 3297 irreducible k-points. The sums over the Fermi surface are at 300 K, without spin–orbit coupling. The plasma frequency is Drude's, unscreened. All electrons are taken to have one mean free path λ, which isn't calculated. Correlations that make electrons heavier are left out.", "These are the figures of the magnetic order that is given, and can change much with that order.", "The remaining notes are on the crystal's structure and ground state.", "Without a U, r²SCAN can turn an insulating oxide or halide with moments into a metal.", "The magnetic orders were compared without spin–orbit coupling, which is strong on Ru, and can change which is lowest.", "r²SCAN can give a metal moments that are too large, or that the real one lacks, and can choose the wrong order."], "caution": "Some of these results are doubtful; see the notes after them.", "values": {"plasma_frequency_eV": 1.62, "rms_fermi_velocity_1e5_m_per_s": 2.77, "resistivity_times_mean_free_path_1e-16_ohm_m2": 52.0, "lowest_plasma_frequency_eV": 0.04, "highest_plasma_frequency_eV": 1.99, "resistivity_times_mean_free_path_along_best_axis_1e-16_ohm_m2": 34.6, "resistivity_times_mean_free_path_along_worst_axis_1e-16_ohm_m2": null}, "structure": {"cell": {"a": 5.866, "c": 7.266}, "sites": [["Ba", "1a", 0, 0, 0], ["Ba", "2d", "1/3", "2/3", 0.3222], ["Bi", "1b", 0, 0, 0.5], ["Ru", "2d", "1/3", "2/3", 0.844], ["O", "3e", 0.5, 0, 0], ["O", "6i", 0.1783, 0.8217, 0.6871]], "relaxed_in": "r²SCAN", "starting_structure": "a calculated one from the Alexandria database"}, "ground_state": {"method": "r²SCAN", "program": "dft", "energy_above_hull_meV_per_atom": 16, "magnetic_order": "antiferromagnetic"}, "notes_on_the_results": {"notes": ["The plasma frequency is 1.99 eV in the ab plane and 0.04 along c, with a root mean square of 1.62. On their own k-mesh, these sums have 0.19 states per eV and atom at the Fermi level.", "The resistivity times λ is 34.6 × 10⁻¹⁶ Ω m² in the ab plane and 82000 along c, with a harmonic mean of 52.0. A product of over 999 isn't given as a value, since it is only rough, and the k-mesh's noise can make it far too low.", "A plasma frequency under 0.2 eV may be mostly the k-mesh's noise.", "The remaining notes are on the crystal's structure and ground state.", "Another structure of this formula, a measured one (COD 4030510) in space group C2/c, lies 10 meV per atom below the crystal.", "The ground state's Fermi level lies about 0.3 eV above a gap of about 0.3 eV, with 2 electrons between them for every 30 atoms."]}, "run_times": {"this_property": ["r²SCAN single point with band energies, 19 runs (30 atoms, 288 k-points, spin-polarised): from 83 s (bands at 31 k-points) to 7.3 min (bands at 320 k-points) on 16 vCPUs, summing to 69 min.", "BoltzTraP2, band interpolation and Boltzmann transport, 5 runs (30 atoms, 6 bands): from 3 s (31 irreducible k-points) to 11 s (1,103 irreducible k-points) on 4 vCPUs (AMD EPYC), summing to 26 s.", "BoltzTraP2, band interpolation and Boltzmann transport (30 atoms, 6 bands, 3,297 irreducible k-points): 45 s on 32 vCPUs (Intel Xeon).", "Together these used 19 vCPU-hours."]}}